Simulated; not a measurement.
{"formula": "Pb5I2F8", "space_group": "R3m", "property": "band gap under pressure", "method": {"name": "r²SCAN+rVV10, from cells of slightly less and more volume with the shape and atoms relaxed, at 0 K", "program": "dft", "known_error": "In our tests of r²SCAN on nine mostly stiff crystals without moments, the gap's dE/d ln V was on average 1.0 eV from the measured one and its dE/dP 7 meV per GPa, though a soft crystal's error per GPa can be many times that."}, "notes": ["The slopes leave out spin–orbit coupling, which can change them.", "The remaining notes are on the crystal's structure and ground state.", "Without spin–orbit coupling, the gap in r²SCAN+rVV10 of a halide of Tl or Pb is typically about 10% too narrow.", "With spin–orbit coupling a gap in r²SCAN+rVV10 is usually too narrow, so it needn't be nearer the real one than the gap without."], "caution": "Some of these results are doubtful; see the notes after them.", "values": {"gap_slope_with_pressure_meV_per_GPa": null, "gap_slope_with_log_volume_eV": null, "least_direct_gap_slope_with_log_volume_eV": -2.74, "hydrostatic_bulk_modulus_GPa": 51.8}, "structure": {"cell": {"a": 4.266, "c": 56.711}, "sites": [["Pb", "3a", 0, 0, 0], ["Pb", "3a", 0, 0, 0.0868], ["Pb", "3a", 0, 0, 0.2721], ["Pb", "3a", 0, 0, 0.4694], ["Pb", "3a", 0, 0, 0.5562], ["I", "3a", 0, 0, 0.7072], ["I", "3a", 0, 0, 0.8431], ["F", "3a", 0, 0, 0.1287], ["F", "3a", 0, 0, 0.2283], ["F", "3a", 0, 0, 0.3233], ["F", "3a", 0, 0, 0.4242], ["F", "3a", 0, 0, 0.5985], ["F", "3a", 0, 0, 0.7753], ["F", "3a", 0, 0, 0.9096], ["F", "3a", 0, 0, 0.9601]], "relaxed_in": "r²SCAN+rVV10", "starting_structure": "a calculated one from the Materials Project"}, "ground_state": {"method": "r²SCAN+rVV10", "program": "dft", "energy_above_hull_meV_per_atom": 48, "band_gap_eV": 3.18, "band_gap_with_spin_orbit_eV": 2.45, "magnetic_order": "none"}, "notes_on_the_results": {"notes": ["With 2% less and more volume (steps of 0.02 in ln V), and the shape and atoms relaxed, the pressure changes by +1.11 and −0.97 GPa, which is a bulk modulus of 51.8 GPa. Each 1% of volume changes a by 0.25% and c by 0.49%.", "The r²SCAN+rVV10 gap changes by +51 meV when squeezed and by −38 meV when stretched. Those make no single slope. The squeezed side alone gives a dE/d ln V of −2.56 eV and the stretched side −1.89, and neither counts as a result.", "The least direct gap changes by +58 meV when squeezed and by −51 meV when stretched, so its dE/d ln V is −2.74 eV and its dE/dP is 52.8 meV per GPa.", "Its elastic constants didn't settle whether the structure is mechanically stable, and these results are for it with its symmetry kept.", "The remaining notes are on the crystal's structure and ground state.", "The crystal's strongest bonds, judged by their lengths, formed layers before its relaxation, and now form a three-dimensional network."]}, "run_times": {"this_property": ["r²SCAN+rVV10 relaxation in a fixed cell, 5 runs (15 atoms, 169 k-points): from 20 s (5 steps) to 38 s (9 steps) on 16 vCPUs (AMD EPYC), summing to 2.4 min.", "r²SCAN+rVV10 single point with band energies, 3 runs (15 atoms, 49 k-points, bands at 21 k-points): 20 to 21 s each on 4 vCPUs (AMD EPYC), summing to 62 s.", "Together these used 42 vCPU-minutes."]}}